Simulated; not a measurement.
{"formula": "BaBi2Ta2O9", "space_group": "I4/mmm", "property": "electric field gradients and quadrupole couplings", "method": {"name": "r²SCAN", "program": "dft", "known_error": "In our tests on 74 crystals, 83 quadrupole couplings of various elements lay typically 10% from the measured ones, and within 25% four times in five, though small ones can be far off."}, "notes": ["The gradients are for atoms at rest. Vzz is the tensor's principal value of largest size. A coupling is the size of eQVzz/h, for the isotope's tabulated quadrupole moment Q (Stone, IAEA, INDC(NDS)-0833, 2021, and for Bi arXiv:2503.19488). A site's number counts its element's sites in the structure's order. The gradients are calculated with harder PAW data than usual, which can change the gradients at elements other than Bi by about a tenth.", "Spin–orbit coupling is left out, which can move the gradients at and beside Bi and Ta. In our tests it moved some heavy elements' by next to nothing, and Bi's in Bi₂Se₃ by over half.", "The remaining notes are on the crystal's structure and ground state.", "A real form can lie above another if it is made at high pressure or temperature. DFT can also misrank two forms, as r²SCAN puts rutile above anatase, and hcp Co above bcc.", "With spin–orbit coupling a gap in r²SCAN is usually too narrow, so it needn't be nearer the real one than the gap without."], "structure": {"cell": {"a": 3.936, "c": 24.773}, "sites": [["Ba", "2a", 0, 0, 0], ["Bi", "4e", 0, 0, 0.2013], ["Ta", "4e", 0, 0, 0.411], ["O", "2b", 0, 0, 0.5], ["O", "4d", 0, 0.5, 0.25], ["O", "4e", 0, 0, 0.3357], ["O", "8g", 0, 0.5, 0.0816]], "relaxed_in": "r²SCAN", "starting_structure": "a calculated one from the Materials Project"}, "values": {"sites": {"Ba": {"Vzz_1e21_V_per_m2": 3.42, "asymmetry": 0.0, "isotope": "137Ba", "quadrupole_coupling_size_MHz": 19.5, "highest_NQR_line_MHz": 9.75}, "Bi": {"Vzz_1e21_V_per_m2": -19.0, "asymmetry": 0.0, "Vzz_axis": "along c", "isotope": "209Bi", "quadrupole_coupling_size_MHz": 194, "highest_NQR_line_MHz": 32.4}, "Ta": {"Vzz_1e21_V_per_m2": 2.24, "asymmetry": 0.0, "isotope": "181Ta", "quadrupole_coupling_size_MHz": 172, "highest_NQR_line_MHz": 36.8}, "O1": {"Vzz_1e21_V_per_m2": 3.72, "asymmetry": 0.0, "isotope": "17O", "quadrupole_coupling_size_MHz": 2.3, "highest_NQR_line_MHz": 0.691}, "O2": {"Vzz_1e21_V_per_m2": -1.7, "asymmetry": 0.0, "isotope": "17O", "quadrupole_coupling_size_MHz": 1.05, "highest_NQR_line_MHz": 0.316}, "O3": {"Vzz_1e21_V_per_m2": -3.51, "asymmetry": 0.0, "isotope": "17O", "quadrupole_coupling_size_MHz": 2.17, "highest_NQR_line_MHz": 0.651}, "O4": {"Vzz_1e21_V_per_m2": 2.07, "asymmetry": 0.34, "isotope": "17O", "quadrupole_coupling_size_MHz": 1.28, "highest_NQR_line_MHz": 0.376}}}, "ground_state": {"method": "r²SCAN", "program": "dft", "energy_above_hull_meV_per_atom": 17, "magnetic_order": "none"}, "notes_on_the_results": {"notes": ["By Löwdin's projections, Bi's p orbital along the axis of Vzz holds 0.58 electrons, and the two across it 0.50 each on average. These counts move charge from anions to cations, so they compare only between sites with like neighbours, and to about 0.03 electron. In our tests an imbalance of under 0.2 electron followed the gradient poorly.", "The remaining notes are on the crystal's structure and ground state.", "The crystal lies 17 meV per atom above another structure of this formula, one built by analogy with a form of BaBi₂Nb₂O₉, in space group Cmc2_1.", "Without spin–orbit coupling, a wide gap in r²SCAN of an oxide of Bi is typically within about 10% of the measured edge of absorption."]}, "run_times": {"this_property": ["r²SCAN single point with electric field gradients (14 atoms, 200 k-points, 800 eV cutoff): 16 s on 4 vCPUs (AMD EPYC).", "r²SCAN single point (14 atoms, 200 k-points): 17 s on 4 vCPUs (AMD EPYC).", "Together these used 2.2 vCPU-minutes."]}}